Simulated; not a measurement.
{"material": "Co on ZnO(000-1)", "family": "contacts to zinc oxide and gallium oxide", "design": {"semiconductor": "ZnO", "face": "(000-1)", "contact": "Co"}, "name": "Co on ZnO(000-1)", "semiconductor": "ZnO", "semiconductor_face": "(000-1)", "contact": "Co", "contact_structure": "hcp", "contact_space_group": "P6_3/mmc", "spin": "collinear, started from parallel moments", "terminating_element": null, "segregated_element": null, "method": "Periodic cells of alternating semiconductor and contact, each with two interfaces and its own orientation of the contact, which takes the strain. The learned potential PET-MAD chose each cell's endings and arrangement. Our DFT code then relaxed all but the semiconductor's middle in r²SCAN (PAW, 480 eV). A barrier joins r²SCAN's Fermi level to the bulk's HSE06 band edges through the electrostatic potential in that middle, with spin–orbit coupling in the valence edge. It is the named face's, and the interface energy is the mean of that face's and the opposite one's. The interface energy is against the bulk semiconductor and the strained contact, whose strain energy is r²SCAN's, at the chemical potentials given, which are in the middle of any range that is left free, and against the pure element for any added atoms. What any stress in that crystal adds to their difference is taken out. The comparison with measurements doesn't test that strain energy. The interface energy with no reservoir has each cell at the potentials that favour it least, of those that the two crystals allow. A relaxation has settled once its forces are under 0.12 eV/Å and the next step promises under 0.03 eV, or once they are under 0.35 eV/Å and two steps have gained under 0.03 eV.", "check_against_measurements": {"summary": "This method failed its comparison with measurements on such contacts. Against published electron barriers of 28 contacts on ZnO and β-Ga₂O₃, it was 0.57 eV off (root mean square), and 0.28 eV too low on average. The difference between two contacts was 0.75 eV off, which is worse than the 0.25 eV of predicting none, as it makes barriers vary with the metal far more than measured ones do. Compounds and interface energies are unchecked. That comparison came before the search was made to favour stoichiometric faces, and a rerun of most of its cases was still worse than predicting none. The calculated gaps of ZnO and β-Ga₂O₃ are only 2.50 and 4.19 eV, against a measured 3.35 (as quoted in Allen's thesis, University of Canterbury, 2008) and 4.88 (as quoted by Mock et al., Physical Review B 96, 245205, 2017), so hole barriers are probably too low. So these values are this method's, and aren't known to be a real contact's.", "properties": {}}, "notes": ["on this polar face the barrier is rough, as the potential's slope in the semiconductor's middle is followed in a straight line to the face", "every interface is clean and at 0 K; the search lets the outer 3 to 4 Å of each crystal mix, which for a reactive metal can take up most or all of the contact, as that may be only 11 Å thick", "the search is short and can miss the lowest arrangement, and the barriers have no image lowering or band bending", "the k-mesh is shifted to leave out the zone's centre, so states at a band's very edge aren't sampled; a negative barrier means that the Fermi level lies in the band, and its size is rough", "VASP supplied the band edges' small steps from the k-mesh to the true extrema, and the spin–orbit shift", "in choosing the cells, any more or less O than a stoichiometric face has was priced at whichever end of the semiconductor's range of chemical potentials favours it least", "the search could add or remove outer atoms, so the element that meets the contact needn't be the one that usually ends this face"], "caution": "Some of these results are doubtful; see the notes after them.", "electron_barrier_eV": -0.19, "hole_barrier_eV": 2.69, "hse06_band_gap_eV": 2.5, "interface_energy_J_per_m2": 1.9, "interface_energy_with_no_reservoir_J_per_m2": 1.9, "values_are": "means over the cells", "cells_without_a_result": 0, "barrier_standard_error_eV": 0.19, "barrier_standard_error_is": "from the 0.27 eV by which such a contact's cells usually scatter", "chemical_potentials_against_the_elements_eV": {"Zn": -1.64, "O": -1.64, "Co": 0.0}, "cells": [{"contact_face": "(0001)", "contact_strains_percent": [0.1, 0.1], "area_angstrom2": 63.6, "formula": "Co84O63Zn63", "electron_barrier_eV": -0.21, "hole_barrier_eV": 2.71, "interface_energy_J_per_m2": 1.91, "rough_electron_barrier_at_the_opposite_face_eV": 0.69, "k_mesh": [4, 4, 1], "largest_force_eV_per_angstrom": 0.082, "relaxation_settled": true, "thickest_mixed_layer_angstrom": 0.0, "contact_atoms": 84, "contact_atoms_over_3.6_angstrom_from_the_semiconductors": 60, "structure_from_the_learned_potential": {"lattice_angstrom": [[6.478, 5.61, 0.0], [-8.097, 2.805, 0.0], [1.593, -0.052, 37.323]], "species": ["Co", "Co", "Co", "Co", "Co", "Co", "Co", "Co", "Co", "Co", "Co", "Co", "Co", "Co", "Co", "Co", "Co", "Co", "Co", "Co", "Co", "Co", "Co", "Co", "Zn", "Zn", "Zn", "Zn", "Zn", "Zn", "Zn", "O", "O", "O", "O", "O", "O", "O", "Zn", "Zn", "Zn", "Zn", "Zn", "Zn", "Zn", "O", "O", "O", "O", "O", "O", "O", "Zn", "Zn", "Zn", "Zn", "Zn", "Zn", "Zn", "O", "O", "O", "O", "O", "O", "O", "Zn", "Zn", "Zn", "Zn", "Zn", "Zn", "Zn", "O", "O", "O", "O", "O", "O", "O", "Zn", "Zn", "Zn", "Zn", "Zn", "Zn", "Zn", "O", "O", "O", "O", "O", "O", "O", "Zn", "Zn", "Zn", "Zn", "Zn", "Zn", "Zn", "O", "O", "O", "O", "O", "O", "O", "Zn", "Zn", "Zn", "Zn", "Zn", "Zn", "Zn", "O", "O", "O", "O", "O", "O", "O", "Zn", "Zn", "Zn", "Zn", "Zn", "Zn", "Zn", "O", "O", "O", "O", "O", "O", "O", "Zn", "Zn", "Zn", "Zn", "Zn", "Zn", "Zn", "O", "O", "O", "O", "O", "O", "O", "Co", "Co", "Co", "Co", "Co", "Co", "Co", "Co", "Co", "Co", "Co", "Co", "Co", "Co", "Co", "Co", "Co", "Co", "Co", "Co", "Co", "Co", "Co", "Co", "Co", "Co", "Co", "Co", "Co", "Co", "Co", "Co", "Co", "Co", "Co", "Co", "Co", "Co", "Co", "Co", "Co", "Co", "Co", "Co", "Co", "Co", "Co", "Co", "Co", "Co", "Co", "Co", "Co", "Co", "Co", "Co", "Co", "Co", "Co", "Co"], "cartesian_positions_angstrom": [[1.36, 4.241, -15.044], [-5.09, 5.174, -15.042], [0.562, 1.88, -15.04], [3.804, 4.719, -14.994], [-1.073, 3.758, -14.993], [-5.9, 2.821, -14.989], [2.18, 6.579, -14.974], [-1.872, 1.424, -14.972], [-3.477, 3.296, -14.973], [-2.671, 5.644, -14.954], [-0.258, 6.103, -14.953], [-1.86, 7.966, -14.95], [1.647, 2.83, -13.214], [2.428, 5.15, -13.136], [-0.758, 2.348, -13.132], [-4.831, 3.795, -13.131], [-4.052, 6.105, -13.126], [0.04, 4.673, -13.126], [-7.245, 3.321, -13.118], [-2.391, 4.222, -13.065], [4.867, 5.629, -13.063], [0.838, 7.05, -13.064], [-3.214, 1.895, -13.049], [-1.594, 6.568, -13.014], [-1.662, 2.836, -10.851], [-4.853, 2.768, -10.85], [3.284, 5.647, -10.848], [6.444, 5.614, -10.834], [0.013, 5.659, -10.835], [-3.211, 5.59, -10.834], [1.619, 2.816, -10.767], [3.264, 3.755, -10.132], [-0.014, 3.77, -10.13], [-6.482, 3.73, -10.129], [-1.618, 6.557, -10.105], [1.64, 6.539, -10.092], [-3.26, 3.744, -10.091], [-1.61, 0.97, -10.091], [-0.005, 3.752, -8.149], [3.248, 3.751, -8.149], [-6.476, 3.739, -8.147], [-1.617, 6.552, -8.126], [-3.242, 3.745, -8.12], [1.626, 6.548, -8.121], [-1.616, 0.948, -8.119], [1.622, 2.813, -7.535], [-1.615, 8.422, -7.509], [-3.237, 5.619, -7.51], [0.002, 5.616, -7.51], [3.246, 5.614, -7.506], [-1.616, 2.819, -7.506], [-4.861, 2.81, -7.506], [-4.86, 2.809, -5.526], [-3.24, 5.614, -5.529], [-1.617, 2.81, -5.526], [0.0, 5.611, -5.53], [0.002, 0.004, -5.529], [1.62, 2.809, -5.548], [3.24, 5.611, -5.527], [-6.478, 3.749, -4.908], [3.236, 3.741, -4.908], [-3.238, 3.744, -4.906], [-1.619, 6.549, -4.907], [-1.618, 0.939, -4.906], [0.005, 3.742, -4.908], [1.62, 6.548, -4.906], [-6.478, 3.74, -2.929], [3.239, 3.74, -2.929], [-3.239, 3.74, -2.929], [-1.619, 6.545, -2.929], [-1.619, 0.935, -2.929], [0.0, 3.74, -2.929], [1.619, 6.545, -2.929], [-4.858, 2.805, -2.296], [-3.239, 5.61, -2.296], [-1.619, 2.805, -2.296], [0.0, 5.61, -2.296], [0.0, 0.0, -2.296], [1.619, 2.805, -2.296], [3.239, 5.61, -2.296], [-4.858, 2.805, -0.316], [-3.239, 5.61, -0.316], [-1.619, 2.805, -0.316], [0.0, 5.61, -0.316], [0.0, 0.0, -0.316], [1.619, 2.805, -0.316], [3.239, 5.61, -0.316], [-6.478, 3.74, 0.316], [3.239, 3.74, 0.316], [-3.239, 3.74, 0.316], [-1.619, 6.545, 0.316], [-1.619, 0.935, 0.316], [0.0, 3.74, 0.316], [1.619, 6.545, 0.316], [-6.478, 3.74, 2.296], [3.239, 3.74, 2.296], [-3.239, 3.74, 2.296], [-1.619, 6.545, 2.296], [-1.619, 0.935, 2.296], [0.0, 3.74, 2.296], [1.619, 6.545, 2.296], [-4.858, 2.805, 2.929], [-3.239, 5.61, 2.929], [-1.619, 2.805, 2.929], [0.0, 5.61, 2.929], [0.0, 0.0, 2.929], [1.619, 2.805, 2.929], [3.239, 5.61, 2.929], [-4.872, 2.793, 4.898], [-3.241, 5.619, 4.898], [-1.609, 2.793, 4.898], [0.0, 5.606, 4.894], [-0.002, -0.004, 4.894], [1.615, 2.801, 4.894], [3.237, 5.602, 4.894], [-6.487, 3.741, 5.553], [3.228, 3.737, 5.555], [-3.241, 3.736, 5.489], [-1.613, 6.545, 5.551], [-1.621, 0.922, 5.552], [0.004, 3.743, 5.555], [1.621, 6.533, 5.555], [-3.242, 3.731, 7.435], [-1.597, 6.55, 7.512], [-1.622, 0.897, 7.512], [-6.505, 3.746, 7.513], [1.642, 6.511, 7.516], [3.201, 3.722, 7.516], [0.008, 3.765, 7.516], [-3.24, 5.601, 8.077], [-1.624, 2.796, 8.074], [-4.861, 2.799, 8.079], [-1.622, 8.406, 8.218], [3.252, 5.576, 8.221], [0.012, 5.628, 8.22], [1.588, 2.796, 8.224], [-3.268, 5.565, 10.014], [-1.634, 2.828, 10.012], [-4.822, 2.781, 10.017], [-1.622, 8.399, 10.185], [0.022, 5.68, 10.194], [3.3, 5.533, 10.194], [1.531, 2.77, 10.198], [-3.241, 3.726, 10.621], [1.726, 6.576, 10.744], [-0.098, 3.796, 10.742], [3.225, 3.609, 10.75], [-1.594, 1.016, 10.756], [-6.413, 3.656, 10.765], [-1.716, 6.505, 10.764], [-3.242, 3.719, 12.527], [2.325, 6.934, 12.588], [-0.712, 4.127, 12.59], [3.239, 2.897, 12.591], [-1.622, 1.726, 12.6], [-5.775, 3.309, 12.602], [-2.328, 6.113, 12.604], [0.81, 2.324, 12.78], [0.008, 6.513, 12.78], [4.032, 5.114, 12.78], [1.618, 4.65, 12.804], [-1.623, 8.389, 12.828], [-1.913, 3.244, 14.47], [-4.314, 2.8, 14.471], [-3.498, 5.102, 14.472], [-2.73, 0.952, 14.547], [-5.889, 4.653, 14.549], [-1.105, 5.54, 14.549], [1.361, 6.078, 14.604], [0.506, 3.713, 14.604], [2.98, 4.157, 14.606], [-0.317, 1.388, 14.608], [-6.718, 2.344, 14.609], [-2.692, 7.412, 14.609], [-1.62, 8.389, 16.529], [-4.846, 5.573, 16.51], [0.814, 2.307, 16.515], [-1.638, 1.86, 16.512], [2.43, 7.005, 16.51], [4.046, 5.127, 16.516], [1.616, 4.65, 16.522], [-0.83, 4.176, 16.51], [-3.24, 3.714, 16.481], [-5.649, 3.252, 16.513], [-0.009, 6.515, 16.516], [-2.435, 6.031, 16.513], [-0.27, 7.919, 18.45], [-3.506, 5.108, 18.438], [-5.941, 4.646, 18.443], [-0.278, 1.378, 18.448], [3.774, 6.522, 18.448], [-2.701, 7.452, 18.447], [2.967, 4.183, 18.443], [0.531, 3.713, 18.447], [-1.897, 3.247, 18.443], [-4.316, 2.78, 18.442], [1.345, 6.056, 18.45], [-1.08, 5.582, 18.45], [-1.614, 8.39, 20.387], [-4.859, 5.582, 20.358], [0.799, 2.31, 20.376], [-1.622, 1.844, 20.388], [2.424, 6.979, 20.388], [4.05, 5.124, 20.374], [1.605, 4.655, 20.376], [-0.818, 4.185, 20.387], [-3.237, 3.705, 20.376], [-5.668, 3.232, 20.378], [-0.003, 6.519, 20.396], [-2.42, 6.057, 20.376]]}, "structure_relaxed_in_r2scan": {"lattice_angstrom": [[6.478, 5.61, 0.0], [-8.097, 2.805, 0.0], [1.58, -0.061, 37.939]], "species": ["Co", "Co", "Co", "Co", "Co", "Co", "Co", "Co", "Co", "Co", "Co", "Co", "Co", "Co", "Co", "Co", "Co", "Co", "Co", "Co", "Co", "Co", "Co", "Co", "Zn", "Zn", "Zn", "Zn", "Zn", "Zn", "Zn", "O", "O", "O", "O", "O", "O", "O", "Zn", "Zn", "Zn", "Zn", "Zn", "Zn", "Zn", "O", "O", "O", "O", "O", "O", "O", "Zn", "Zn", "Zn", "Zn", "Zn", "Zn", "Zn", "O", "O", "O", "O", "O", "O", "O", "Zn", "Zn", "Zn", "Zn", "Zn", "Zn", "Zn", "O", "O", "O", "O", "O", "O", "O", "Zn", "Zn", "Zn", "Zn", "Zn", "Zn", "Zn", "O", "O", "O", "O", "O", "O", "O", "Zn", "Zn", "Zn", "Zn", "Zn", "Zn", "Zn", "O", "O", "O", "O", "O", "O", "O", "Zn", "Zn", "Zn", "Zn", "Zn", "Zn", "Zn", "O", "O", "O", "O", "O", "O", "O", "Zn", "Zn", "Zn", "Zn", "Zn", "Zn", "Zn", "O", "O", "O", "O", "O", "O", "O", "Zn", "Zn", "Zn", "Zn", "Zn", "Zn", "Zn", "O", "O", "O", "O", "O", "O", "O", "Co", "Co", "Co", "Co", "Co", "Co", "Co", "Co", "Co", "Co", "Co", "Co", "Co", "Co", "Co", "Co", "Co", "Co", "Co", "Co", "Co", "Co", "Co", "Co", "Co", "Co", "Co", "Co", "Co", "Co", "Co", "Co", "Co", "Co", "Co", "Co", "Co", "Co", "Co", "Co", "Co", "Co", "Co", "Co", "Co", "Co", "Co", "Co", "Co", "Co", "Co", "Co", "Co", "Co", "Co", "Co", "Co", "Co", "Co", "Co"], "cartesian_positions_angstrom": [[1.362, 4.246, -15.174], [-5.078, 5.173, -15.168], [0.567, 1.874, -15.165], [3.806, 4.711, -15.109], [-1.061, 3.756, -15.11], [-5.901, 2.825, -15.095], [2.179, 6.588, -15.089], [-1.876, 1.417, -15.079], [-3.464, 3.292, -15.078], [-2.655, 5.636, -15.054], [-0.254, 6.114, -15.06], [-1.866, 7.961, -15.055], [1.65, 2.837, -13.304], [2.428, 5.152, -13.214], [-0.748, 2.356, -13.201], [-4.83, 3.803, -13.196], [-4.062, 6.12, -13.172], [0.037, 4.663, -13.181], [-7.226, 3.333, -13.16], [-2.404, 4.224, -13.105], [4.878, 5.649, -13.103], [0.848, 7.036, -13.104], [-3.212, 1.896, -13.095], [-1.594, 6.572, -13.025], [-1.658, 2.822, -10.85], [-4.857, 2.765, -10.848], [3.276, 5.63, -10.848], [6.444, 5.597, -10.826], [0.004, 5.646, -10.825], [-3.213, 5.584, -10.825], [1.614, 2.8, -10.762], [3.258, 3.743, -10.146], [-0.019, 3.756, -10.145], [-6.485, 3.716, -10.14], [-1.621, 6.545, -10.097], [1.638, 6.529, -10.108], [-3.262, 3.731, -10.104], [-1.614, 0.958, -10.104], [-0.009, 3.745, -8.165], [3.246, 3.744, -8.166], [-6.479, 3.73, -8.161], [-1.621, 6.545, -8.126], [-3.244, 3.738, -8.135], [1.623, 6.542, -8.139], [-1.619, 0.94, -8.136], [1.618, 2.805, -7.537], [-1.619, 8.417, -7.504], [-3.244, 5.61, -7.505], [0.001, 5.607, -7.506], [3.242, 5.605, -7.507], [-1.619, 2.81, -7.505], [-4.864, 2.802, -7.505], [-4.86, 2.806, -5.534], [-3.242, 5.611, -5.534], [-1.618, 2.807, -5.534], [0.001, 5.608, -5.535], [0.001, 0.003, -5.533], [1.619, 2.806, -5.558], [3.238, 5.608, -5.536], [-6.478, 3.746, -4.901], [3.234, 3.738, -4.901], [-3.239, 3.74, -4.9], [-1.62, 6.545, -4.9], [-1.621, 0.936, -4.9], [0.004, 3.738, -4.901], [1.619, 6.545, -4.9], [-6.478, 3.74, -2.929], [3.239, 3.74, -2.929], [-3.239, 3.74, -2.929], [-1.619, 6.545, -2.929], [-1.619, 0.935, -2.929], [0.0, 3.74, -2.929], [1.619, 6.545, -2.929], [-4.858, 2.805, -2.296], [-3.239, 5.61, -2.296], [-1.619, 2.805, -2.296], [0.0, 5.61, -2.296], [0.0, 0.0, -2.296], [1.619, 2.805, -2.296], [3.239, 5.61, -2.296], [-4.858, 2.805, -0.316], [-3.239, 5.61, -0.316], [-1.619, 2.805, -0.316], [0.0, 5.61, -0.316], [0.0, 0.0, -0.316], [1.619, 2.805, -0.316], [3.239, 5.61, -0.316], [-6.478, 3.74, 0.316], [3.239, 3.74, 0.316], [-3.239, 3.74, 0.316], [-1.619, 6.545, 0.316], [-1.619, 0.935, 0.316], [0.0, 3.74, 0.316], [1.619, 6.545, 0.316], [-6.478, 3.74, 2.296], [3.239, 3.74, 2.296], [-3.239, 3.74, 2.296], [-1.619, 6.545, 2.296], [-1.619, 0.935, 2.296], [0.0, 3.74, 2.296], [1.619, 6.545, 2.296], [-4.858, 2.805, 2.929], [-3.239, 5.61, 2.929], [-1.619, 2.805, 2.929], [0.0, 5.61, 2.929], [0.0, 0.0, 2.929], [1.619, 2.805, 2.929], [3.239, 5.61, 2.929], [-4.865, 2.806, 4.903], [-3.24, 5.616, 4.903], [-1.619, 2.804, 4.904], [-0.001, 5.613, 4.899], [-0.002, 0.002, 4.898], [1.615, 2.807, 4.897], [3.236, 5.611, 4.898], [-6.485, 3.745, 5.541], [3.232, 3.742, 5.538], [-3.242, 3.743, 5.523], [-1.618, 6.549, 5.539], [-1.622, 0.931, 5.54], [0.001, 3.745, 5.539], [1.619, 6.544, 5.541], [-3.247, 3.744, 7.493], [-1.611, 6.556, 7.51], [-1.623, 0.922, 7.512], [-6.496, 3.752, 7.512], [1.624, 6.539, 7.512], [3.219, 3.742, 7.507], [0.002, 3.756, 7.51], [-3.244, 5.622, 8.108], [-1.62, 2.805, 8.1], [-4.872, 2.808, 8.111], [-1.622, 8.418, 8.177], [3.238, 5.602, 8.174], [0.001, 5.621, 8.169], [1.607, 2.811, 8.179], [-3.249, 5.62, 10.069], [-1.626, 2.816, 10.061], [-4.87, 2.805, 10.076], [-1.622, 8.416, 10.152], [0.0, 5.643, 10.144], [3.252, 5.599, 10.148], [1.584, 2.807, 10.152], [-3.249, 3.748, 10.607], [1.647, 6.568, 10.751], [-0.046, 3.767, 10.747], [3.234, 3.708, 10.782], [-1.613, 0.972, 10.748], [-6.467, 3.728, 10.783], [-1.655, 6.54, 10.768], [-3.248, 3.701, 12.601], [2.323, 6.962, 12.679], [-0.75, 4.084, 12.664], [3.272, 2.836, 12.66], [-1.681, 1.7, 12.689], [-5.753, 3.33, 12.724], [-2.294, 6.056, 12.713], [0.779, 2.286, 12.87], [0.021, 6.512, 12.881], [4.034, 5.065, 12.872], [1.614, 4.615, 12.925], [-1.634, 8.365, 12.943], [-1.912, 3.25, 14.615], [-4.308, 2.772, 14.645], [-3.521, 5.092, 14.624], [-2.719, 0.918, 14.704], [-5.924, 4.65, 14.716], [-1.099, 5.554, 14.725], [1.368, 6.057, 14.774], [0.494, 3.715, 14.768], [2.963, 4.152, 14.794], [-0.321, 1.385, 14.774], [-6.72, 2.325, 14.775], [-2.708, 7.405, 14.78], [-1.624, 8.38, 16.762], [-4.844, 5.568, 16.769], [0.823, 2.29, 16.751], [-1.643, 1.848, 16.754], [2.41, 6.985, 16.765], [4.039, 5.132, 16.761], [1.605, 4.633, 16.783], [-0.836, 4.149, 16.761], [-3.248, 3.699, 16.726], [-5.658, 3.232, 16.756], [-0.03, 6.492, 16.754], [-2.448, 6.025, 16.756], [-0.274, 7.907, 18.77], [-3.508, 5.099, 18.794], [-5.954, 4.636, 18.777], [-0.294, 1.369, 18.764], [3.761, 6.513, 18.78], [-2.71, 7.438, 18.766], [2.96, 4.173, 18.773], [0.52, 3.702, 18.784], [-1.902, 3.237, 18.787], [-4.322, 2.775, 18.773], [1.341, 6.052, 18.772], [-1.082, 5.569, 18.765], [-1.616, 8.391, 20.77], [-4.866, 5.578, 20.743], [0.796, 2.307, 20.762], [-1.63, 1.836, 20.776], [2.412, 6.965, 20.778], [4.049, 5.114, 20.762], [1.595, 4.644, 20.757], [-0.837, 4.179, 20.776], [-3.253, 3.696, 20.778], [-5.675, 3.227, 20.764], [-0.017, 6.51, 20.783], [-2.431, 6.054, 20.764]]}}, {"contact_face": "(0001)", "contact_strains_percent": [-0.9, -0.9], "area_angstrom2": 36.3, "formula": "Co56O36Zn36", "electron_barrier_eV": -0.17, "hole_barrier_eV": 2.67, "interface_energy_J_per_m2": 1.89, "rough_electron_barrier_at_the_opposite_face_eV": 0.76, "k_mesh": [6, 6, 1], "largest_force_eV_per_angstrom": 0.041, "relaxation_settled": true, "thickest_mixed_layer_angstrom": 0.0, "contact_atoms": 56, "contact_atoms_over_3.6_angstrom_from_the_semiconductors": 42, "structure_from_the_learned_potential": {"lattice_angstrom": [[6.478, 0.0, 0.0], [3.239, 5.61, 0.0], [0.223, -2.487, 39.32]], "species": ["Co", "Co", "Co", "Co", "Co", "Co", "Co", "Co", "Co", "Co", "Co", "Co", "Co", "Co", "Zn", "Zn", "Zn", "Zn", "O", "O", "O", "O", "Zn", "Zn", "Zn", "Zn", "O", "O", "O", "O", "Zn", "Zn", "Zn", "Zn", "O", "O", "O", "O", "Zn", "Zn", "Zn", "Zn", "O", "O", "O", "O", "Zn", "Zn", "Zn", "Zn", "O", "O", "O", "O", "Zn", "Zn", "Zn", "Zn", "O", "O", "O", "O", "Zn", "Zn", "Zn", "Zn", "O", "O", "O", "O", "Zn", "Zn", "Zn", "Zn", "O", "O", "O", "O", "Zn", "Zn", "Zn", "Zn", "O", "O", "O", "O", "Co", "Co", "Co", "Co", "Co", "Co", "Co", "Co", "Co", "Co", "Co", "Co", "Co", "Co", "Co", "Co", "Co", "Co", "Co", "Co", "Co", "Co", "Co", "Co", "Co", "Co", "Co", "Co", "Co", "Co", "Co", "Co", "Co", "Co", "Co", "Co", "Co", "Co", "Co", "Co", "Co", "Co"], "cartesian_positions_angstrom": [[3.025, 4.362, -15.038], [7.182, 3.532, -15.032], [4.384, 0.347, -15.032], [6.724, 1.154, -15.0], [2.557, 1.933, -15.0], [4.866, 2.748, -14.994], [5.316, 5.156, -14.997], [2.098, 3.294, -13.165], [5.776, 0.069, -13.164], [6.728, 4.871, -13.154], [4.391, 4.095, -13.098], [6.27, 2.482, -13.091], [3.936, 1.664, -13.09], [1.628, 0.875, -13.045], [4.857, 2.805, -10.876], [3.249, 0.07, -10.826], [3.291, 5.581, -10.82], [8.036, 2.799, -10.813], [3.225, 3.713, -10.12], [6.45, 3.784, -10.119], [4.898, 0.944, -10.117], [1.621, 0.947, -10.081], [3.237, 3.735, -8.144], [6.469, 3.755, -8.143], [4.87, 0.942, -8.142], [1.621, 0.941, -8.106], [8.088, 2.818, -7.512], [3.241, 5.605, -7.51], [3.249, 0.012, -7.509], [4.859, 2.81, -7.513], [-0.001, -0.001, -5.531], [1.616, 2.811, -5.532], [3.242, 0.004, -5.53], [4.858, 2.808, -5.535], [4.861, 0.939, -4.905], [6.475, 3.745, -4.905], [1.619, 0.939, -4.907], [3.238, 3.741, -4.905], [4.858, 0.935, -2.929], [6.478, 3.74, -2.929], [1.619, 0.935, -2.929], [3.239, 3.74, -2.929], [0.0, 0.0, -2.296], [1.619, 2.805, -2.296], [3.239, 0.0, -2.296], [4.858, 2.805, -2.296], [0.0, 0.0, -0.316], [1.619, 2.805, -0.316], [3.239, 0.0, -0.316], [4.858, 2.805, -0.316], [4.858, 0.935, 0.316], [6.478, 3.74, 0.316], [1.619, 0.935, 0.316], [3.239, 3.74, 0.316], [4.858, 0.935, 2.296], [6.478, 3.74, 2.296], [1.619, 0.935, 2.296], [3.239, 3.74, 2.296], [0.0, 0.0, 2.929], [1.619, 2.805, 2.929], [3.239, 0.0, 2.929], [4.858, 2.805, 2.929], [-0.002, -0.002, 4.902], [1.619, 2.812, 4.888], [3.228, -0.004, 4.888], [4.862, 2.798, 4.888], [4.846, 0.931, 5.544], [6.476, 3.739, 5.561], [1.62, 0.946, 5.545], [3.246, 3.731, 5.545], [3.27, 3.713, 7.499], [4.817, 0.915, 7.498], [1.62, 0.975, 7.499], [6.474, 3.737, 7.513], [6.474, -0.002, 8.046], [4.883, 2.775, 8.205], [8.104, 2.841, 8.205], [6.438, 5.599, 8.204], [6.473, -0.008, 9.979], [4.902, 2.684, 10.159], [1.694, 2.894, 10.16], [6.352, 5.621, 10.157], [4.835, 0.777, 10.667], [1.493, 1.021, 10.663], [3.379, 3.792, 10.666], [6.477, 3.738, 11.063], [5.069, 0.348, 12.561], [1.008, 1.039, 12.561], [3.636, 4.21, 12.561], [7.834, 3.475, 12.693], [5.573, 2.688, 12.694], [6.022, 5.039, 12.694], [3.238, 1.864, 12.74], [6.476, -0.006, 14.486], [2.755, 3.221, 14.548], [4.654, 1.604, 14.549], [2.303, 0.768, 14.547], [6.954, 2.375, 14.571], [7.415, 4.828, 14.572], [5.06, 4.0, 14.572], [5.554, 2.665, 16.515], [7.865, 3.469, 16.515], [3.697, 4.275, 16.508], [5.096, 0.262, 16.509], [6.013, 5.069, 16.515], [0.922, 1.057, 16.508], [3.239, 1.865, 16.505], [5.087, 4.001, 18.455], [7.402, 4.804, 18.455], [6.477, -0.006, 18.454], [4.625, 1.597, 18.453], [2.313, 0.796, 18.452], [6.94, 2.398, 18.455], [2.775, 3.2, 18.453], [5.551, 2.666, 20.401], [7.864, 3.468, 20.399], [3.701, 4.268, 20.401], [5.089, 0.262, 20.4], [6.013, 5.069, 20.4], [0.925, 1.062, 20.4], [3.238, 1.864, 20.399], [5.088, 4.001, 22.35], [7.401, 4.807, 22.345], [6.472, -0.009, 22.345], [4.631, 1.595, 22.345], [2.315, 0.793, 22.341], [6.936, 2.395, 22.342], [2.774, 3.204, 22.341]]}, "structure_relaxed_in_r2scan": {"lattice_angstrom": [[6.478, 0.0, 0.0], [3.239, 5.61, 0.0], [0.208, -2.429, 40.007]], "species": ["Co", "Co", "Co", "Co", "Co", "Co", "Co", "Co", "Co", "Co", "Co", "Co", "Co", "Co", "Zn", "Zn", "Zn", "Zn", "O", "O", "O", "O", "Zn", "Zn", "Zn", "Zn", "O", "O", "O", "O", "Zn", "Zn", "Zn", "Zn", "O", "O", "O", "O", "Zn", "Zn", "Zn", "Zn", "O", "O", "O", "O", "Zn", "Zn", "Zn", "Zn", "O", "O", "O", "O", "Zn", "Zn", "Zn", "Zn", "O", "O", "O", "O", "Zn", "Zn", "Zn", "Zn", "O", "O", "O", "O", "Zn", "Zn", "Zn", "Zn", "O", "O", "O", "O", "Zn", "Zn", "Zn", "Zn", "O", "O", "O", "O", "Co", "Co", "Co", "Co", "Co", "Co", "Co", "Co", "Co", "Co", "Co", "Co", "Co", "Co", "Co", "Co", "Co", "Co", "Co", "Co", "Co", "Co", "Co", "Co", "Co", "Co", "Co", "Co", "Co", "Co", "Co", "Co", "Co", "Co", "Co", "Co", "Co", "Co", "Co", "Co", "Co", "Co"], "cartesian_positions_angstrom": [[3.033, 4.365, -15.154], [7.185, 3.55, -15.15], [4.4, 0.36, -15.147], [6.735, 1.164, -15.118], [2.562, 1.943, -15.118], [4.875, 2.759, -15.101], [5.325, 5.168, -15.108], [2.106, 3.291, -13.229], [5.771, 0.06, -13.227], [6.734, 4.847, -13.212], [4.4, 4.086, -13.136], [6.27, 2.462, -13.129], [3.938, 1.656, -13.132], [1.628, 0.866, -13.09], [4.859, 2.801, -10.867], [3.248, 0.05, -10.819], [3.282, 5.587, -10.813], [8.049, 2.793, -10.811], [3.224, 3.712, -10.133], [6.455, 3.773, -10.127], [4.893, 0.936, -10.126], [1.624, 0.939, -10.09], [3.234, 3.73, -8.16], [6.468, 3.748, -8.155], [4.866, 0.937, -8.154], [1.619, 0.935, -8.12], [8.087, 2.811, -7.511], [3.238, 5.6, -7.51], [3.246, 0.006, -7.507], [4.856, 2.806, -7.512], [0.002, -0.002, -5.538], [1.619, 2.81, -5.538], [3.244, 0.003, -5.536], [4.86, 2.807, -5.541], [4.863, 0.938, -4.9], [6.478, 3.743, -4.9], [1.621, 0.937, -4.902], [3.24, 3.739, -4.9], [4.858, 0.935, -2.929], [6.478, 3.74, -2.929], [1.619, 0.935, -2.929], [3.239, 3.74, -2.929], [0.0, 0.0, -2.296], [1.619, 2.805, -2.296], [3.239, 0.0, -2.296], [4.858, 2.805, -2.296], [0.0, 0.0, -0.316], [1.619, 2.805, -0.316], [3.239, 0.0, -0.316], [4.858, 2.805, -0.316], [4.858, 0.935, 0.316], [6.478, 3.74, 0.316], [1.619, 0.935, 0.316], [3.239, 3.74, 0.316], [4.858, 0.935, 2.296], [6.478, 3.74, 2.296], [1.619, 0.935, 2.296], [3.239, 3.74, 2.296], [0.0, 0.0, 2.929], [1.619, 2.805, 2.929], [3.239, 0.0, 2.929], [4.858, 2.805, 2.929], [0.002, -0.002, 4.907], [1.625, 2.805, 4.898], [3.236, -0.001, 4.898], [4.861, 2.798, 4.898], [4.853, 0.931, 5.538], [6.479, 3.738, 5.531], [1.623, 0.938, 5.539], [3.245, 3.733, 5.536], [3.252, 3.723, 7.507], [4.839, 0.917, 7.509], [1.618, 0.944, 7.511], [6.476, 3.734, 7.495], [6.474, -0.008, 8.086], [4.874, 2.788, 8.156], [8.095, 2.817, 8.154], [6.46, 5.592, 8.164], [6.472, -0.014, 10.052], [4.883, 2.758, 10.123], [1.639, 2.839, 10.123], [6.425, 5.596, 10.136], [4.845, 0.868, 10.681], [1.566, 0.966, 10.665], [3.293, 3.748, 10.671], [6.478, 3.725, 10.924], [5.073, 0.341, 12.657], [1.013, 1.019, 12.646], [3.64, 4.202, 12.66], [7.84, 3.5, 12.786], [5.602, 2.664, 12.77], [6.007, 5.022, 12.801], [3.234, 1.858, 12.87], [6.48, -0.032, 14.606], [2.782, 3.201, 14.72], [4.645, 1.554, 14.715], [2.295, 0.764, 14.717], [6.96, 2.355, 14.685], [7.413, 4.799, 14.697], [5.078, 3.966, 14.69], [5.552, 2.69, 16.757], [7.861, 3.484, 16.76], [3.702, 4.297, 16.761], [5.095, 0.276, 16.764], [6.018, 5.087, 16.763], [0.918, 1.078, 16.764], [3.239, 1.883, 16.77], [5.095, 3.999, 18.732], [7.409, 4.8, 18.734], [6.485, -0.009, 18.742], [4.634, 1.593, 18.734], [2.318, 0.794, 18.736], [6.946, 2.396, 18.735], [2.783, 3.198, 18.733], [5.546, 2.706, 20.808], [7.86, 3.508, 20.811], [3.698, 4.309, 20.811], [5.083, 0.302, 20.811], [6.01, 5.109, 20.809], [0.919, 1.104, 20.816], [3.234, 1.904, 20.81], [5.09, 4.026, 22.786], [7.401, 4.834, 22.785], [6.472, 0.015, 22.784], [4.632, 1.623, 22.787], [2.313, 0.819, 22.786], [6.939, 2.424, 22.787], [2.773, 3.227, 22.784]]}}], "notes_on_the_results": {"notes": ["at electron barriers under 0.37 eV the Fermi level is inside r²SCAN's own conduction band, whose electrons may hold the barrier up", "the learned potential has no spin; in r²SCAN the moments were started parallel, and some may have turned over; no other start was tried, though another order may lie lower, and the real crystal may be antiferromagnetic or nonmagnetic"]}, "run_times": ["structure search with the learned potential PET-MAD, 2 runs (128 to 210 atoms): 499 to 1,643 s each on 16 vCPUs (AMD EPYC, Intel Xeon).", "r²SCAN relaxation in our DFT code, 2 runs (128 to 210 atoms): 753 to 2,462 s each on 16 vCPUs (AMD EPYC).", "r²SCAN single point in our DFT code (210 atoms): 9,238 s on 60 vCPUs (Intel Xeon).", "r²SCAN single point in our DFT code (128 atoms): 448 s on 60 vCPUs (Intel Xeon).", "r²SCAN relaxation of the bulk contact, strained and unstrained, in our DFT code, 2 runs (2 atoms): 30 to 49 s each on 4 vCPUs (Intel Xeon)."]}